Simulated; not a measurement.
{"formula": "Ti3VFe8", "space_group": "R3m", "property": "Bader charges", "method": {"name": "r²SCAN, with Bader's analysis of the density", "program": "our DFT code", "known_error": "In our tests on over 100 crystals, our DFT code's and VASP's mean charges of an element differed by 0.01 e in the median, and by about 0.3 e at most, in perchlorates, where our DFT code's match a calculation with all the electrons."}, "notes": ["Sites are numbered by element in the order of the structure's list, and are given only where an element's atoms differ by 0.05 e or more.", "A Bader charge is not an oxidation state: in a salt it's usually smaller, and in an alloy it also counts how the atoms share the space.", "Our own script averages the atoms' charges, and gives any maximum of the density on a bond between two like atoms of a non-metal or metalloid to those atoms.", "Electrons between the atoms, as in an electride, count as an atom's unless the density has a maximum there.", "The remaining notes are on the crystal's structure and ground state.", "r²SCAN puts the magnetic metals Cr, Fe and Co too low in energy beside many of their compounds, so one that has been made can seem unstable, most of all where that element is among its competing phases.", "r²SCAN can give a metal moments that are too large, or that the real one lacks, and can choose the wrong order."], "structure": {"cell": {"a": 4.812, "c": 23.537}, "sites": [["Ti", "3a", 0, 0, 0], ["Ti", "3a", 0, 0, 0.1253], ["Ti", "3a", 0, 0, 0.501], ["V", "3a", 0, 0, 0.6258], ["Fe", "3a", 0, 0, 0.3129], ["Fe", "3a", 0, 0, 0.8134], ["Fe", "9b", 0.1664, 0.8336, 0.3961], ["Fe", "9b", 0.167, 0.833, 0.8969]], "relaxed_in": "r²SCAN", "starting_structure": "a guess, made by putting other elements into a structure that a learned potential had relaxed, and scaling its cell"}, "values": {"mean_charges_e": {"Ti": 1.29, "V": 0.83, "Fe": -0.59}, "charges_of_unlike_sites_e": {"Fe1": -0.55, "Fe2": -0.63, "Fe3": -0.61, "Fe4": -0.57}, "mean_basin_volumes_Å3": {"Ti": 10.8, "V": 12.2, "Fe": 14.1}}, "ground_state": {"method": "r²SCAN", "program": "our DFT code", "energy_above_hull_meV_per_atom": 47, "magnetic_order": "ferrimagnetic"}, "run_times": {"this_property": ["Our DFT code, r²SCAN single point with Bader charges (12 atoms, 500 k-points, spin-polarised): 47 s on 16 vCPUs (AMD EPYC)."]}}